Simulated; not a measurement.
{"formula": "NaBr", "space_group": "Fm-3m", "property": "relaxed structure and ground state", "method": {"name": "LDA", "program": "dft", "in_general": "The crystal is relaxed with density functional theory in a plane-wave PAW code, using LDA, the local density approximation, with spin. DFT starts from a learned potential's guess (PET-MAD or PET-OMat) where that lies near the starting structure, and from the starting structure too where the guess goes far. A few collinear magnetic orders are tried wherever a moment survives, and the relaxation keeps the starting symmetry unless such an order lowers it. All this is at 0 K, for perfectly ordered crystals, without zero-point energy, spin–orbit coupling, a Hubbard U or long-range dispersion forces.", "caveats": ["Its PAW files were made for PBE, and in tests two programs' LDA formation energies typically differed by 0.01 eV per atom, and by 0.02 in oxides."]}, "structure": {"cell": {"a": 5.783}, "sites": [["Na", "4a", 0, 0, 0], ["Br", "4b", 0.5, 0.5, 0.5]], "relaxed_in": "LDA", "starting_structure": "a measured one from the Crystallography Open Database", "before_relaxation": {"space_group": "Fm-3m", "cell": {"a": 5.974}, "sites": [["Na", "4a", 0, 0, 0], ["Br", "4b", 0.5, 0.5, 0.5]]}}, "values": {"volume_Å3_per_atom": 24.18, "density_g_per_cm3": 3.53, "formation_energy_eV_per_atom": -1.583, "band_gap_eV": 4.08, "least_direct_gap_eV": 4.08, "magnetic_order": "none"}, "measured": ["Measured at 305 K: a = 5.974 Å (Deshpande, Acta Crystallographica, 1961; COD 9007464). The relaxed volume is 9.3% smaller."], "notes_on_the_results": {"notes": ["Relaxed NaBr: space group Fm-3m, 2 atoms in the primitive cell, 24.18 Å³ per atom, 3.53 g/cm³", "Neighbours: Na has 6 Br at 2.89 Å [NaBr₆ octahedron]. Br has 6 Na at 2.89 Å.", "Formation energy: −1.583 eV per atom, from bcc Na (space group Im-3m) and solid Br₂ (space group Cmce).", "Magnetism: no moments survive from a start with parallel spins.", "Band gap (LDA): 4.08 eV, direct, at Γ."]}, "run_times": {"this_calculation": ["LDA single point, 2 runs (2 atoms): 1 s (6×6×6 k-mesh, spin-polarised) and 1 s (9×9×9 k-mesh) on 4 vCPUs (Intel Xeon).", "LDA relaxation (2 atoms, 6×6×6 k-mesh, 4 steps): 1 s on 4 vCPUs (Intel Xeon).", "LDA single point with band energies, 2 runs (2 atoms, 6×6×6 k-mesh): 1 s (bands at 45 k-points) and 2 s (bands at 2 k-points) on 4 vCPUs (Intel Xeon).", "Together these used 24 vCPU-seconds."]}}